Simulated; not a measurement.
{"formula": "C8H20S2Si2", "space_group": "P-1", "property": "band gap under pressure", "method": {"name": "r²SCAN+rVV10, from cells of slightly less and more volume with the shape and atoms relaxed, at 0 K", "program": "dft", "known_error": "In our tests of r²SCAN on nine mostly stiff crystals without moments, the gap's dE/d ln V was on average 1.0 eV from the measured one and its dE/dP 7 meV per GPa, though a soft crystal's error per GPa can be many times that."}, "notes": ["Its molecules, chains or layers are only weakly bound to one another, so the modulus, and any slope per GPa, is rough.", "The remaining notes are on the crystal's structure and ground state.", "In a crystal of molecules, the gap in r²SCAN+rVV10 was typically 35 to 45% narrower than by G₀W₀ in our tests."], "caution": "Some of these results are doubtful; see the notes after them.", "values": {"gap_slope_with_pressure_meV_per_GPa": null, "gap_slope_with_log_volume_eV": null, "least_direct_gap_slope_with_log_volume_eV": 0.12, "hydrostatic_bulk_modulus_GPa": 8.8}, "structure": {"cell": {"a": 6.534, "b": 9.775, "c": 10.569, "alpha": 98.57, "beta": 96.42, "gamma": 105.78}, "sites": [["Si", "2i", 0.1424, 0.4202, 0.2482], ["Si", "2i", 0.2412, 0.0051, 0.7523], ["C", "2i", 0.1105, 0.876, 0.595], ["C", "2i", 0.1328, 0.1634, 0.7786], ["C", "2i", 0.1614, 0.626, 0.7773], ["C", "2i", 0.2112, 0.9195, 0.901], ["C", "2i", 0.2418, 0.5777, 0.3856], ["C", "2i", 0.2519, 0.2719, 0.2954], ["C", "2i", 0.2393, 0.4634, 0.0955], ["C", "2i", 0.4687, 0.9324, 0.2641], ["H", "2i", 0.0322, 0.8651, 0.201], ["H", "2i", 0.0474, 0.894, 0.9239], ["H", "2i", 0.1445, 0.9418, 0.5198], ["H", "2i", 0.1377, 0.2175, 0.6951], ["H", "2i", 0.1962, 0.5284, 0.8016], ["H", "2i", 0.195, 0.7942, 0.5779], ["H", "2i", 0.2361, 0.2415, 0.8618], ["H", "2i", 0.173, 0.6647, 0.3684], ["H", "2i", 0.1956, 0.5438, 0.475], ["H", "2i", 0.2235, 0.6417, 0.687], ["H", "2i", 0.1506, 0.3782, 0.0132], ["H", "2i", 0.216, 0.5653, 0.0757], ["H", "2i", 0.2322, 0.182, 0.2157], ["H", "2i", 0.3107, 1.003, 0.9826], ["H", "2i", 0.4175, 0.6211, 0.4002], ["H", "2i", 0.3759, 0.8502, 0.1807], ["H", "2i", 0.4265, 0.3225, 0.3216], ["H", "2i", 0.4108, 0.4729, 0.1], ["H", "2i", 0.398, 0.0218, 0.2744], ["H", "2i", 0.4525, 0.8846, 0.3511], ["S", "2i", 0.1783, 0.2064, 0.4405], ["S", "2i", 0.3177, 0.7676, 0.9111]], "relaxed_in": "r²SCAN+rVV10", "starting_structure": "a measured one from the Crystallography Open Database"}, "ground_state": {"method": "r²SCAN+rVV10", "program": "dft", "energy_above_hull_meV_per_atom": 124, "band_gap_eV": 4.41, "magnetic_order": "none"}, "notes_on_the_results": {"notes": ["With 2% less and more volume (steps of 0.02 in ln V), and the shape and atoms relaxed, the pressure changes by +0.19 and −0.16 GPa, which is a bulk modulus of 8.8 GPa. Each 1% of volume changes a by 0.45%, b by 0.38% and c by 0.23%, and the angles too.", "The r²SCAN+rVV10 gap changes by +11 meV when squeezed and by −33 meV when stretched. Those make no single slope, as the bottom of the conduction bands moves to another k-point when stretched. The squeezed side alone gives a dE/d ln V of −0.53 eV and the stretched side −1.64, and neither counts as a result.", "The least direct gap changes by −3 meV when squeezed and by +2 meV when stretched, so its dE/d ln V is 0.12 eV and its dE/dP is −14.0 meV per GPa.", "A slope of under 1 eV in the volume is within the method's error, so even its sign is unsure."]}, "run_times": {"this_property": ["r²SCAN+rVV10 relaxation in a fixed cell, 11 runs (64 atoms, 72 k-points): from 31 s (1 step) to 2.4 min (8 steps) on 16 vCPUs, summing to 16 min.", "r²SCAN+rVV10 single point with band energies, 3 runs (64 atoms, 16 k-points): from 15 s (bands at 39 k-points) to 53 s (bands at 51 k-points) on 16 vCPUs, summing to 1.7 min.", "Together these used 4.7 vCPU-hours."]}}